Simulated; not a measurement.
{"formula": "NaMgNpBr6", "space_group": "P-31c", "property": "electric field gradients and quadrupole couplings", "method": {"name": "r²SCAN+U (U = 1 eV on Np)", "program": "dft", "known_error": "In our tests on 74 crystals, none a known magnet or with a U, 83 quadrupole couplings lay typically 10% from the measured ones, but small ones can be far off, and in four salts with nearly degenerate d orbitals Fe's Mössbauer splittings were mostly 1.6 to 3 times too large."}, "notes": ["The gradients are for atoms at rest. Vzz is the tensor's principal value of largest size. A coupling is the size of eQVzz/h, for the isotope's tabulated quadrupole moment Q (Stone, IAEA, INDC(NDS)-0833, 2021).", "Spin–orbit coupling is left out, which can move the gradients at and beside Np. In our tests it moved some heavy elements' by next to nothing, and Bi's in Bi₂Se₃ by over half.", "The gradients are those of the magnetic state, whose order, uneven filling of the orbitals or slight distortion can give a site a gradient or an asymmetry that the structure's symmetry forbids. Where it makes a site's atoms differ, the largest is given. An NQR line leaves out the hyperfine field of that order, which would split it.", "The remaining notes are on the crystal's structure and ground state.", "The ground state's moments on neptunium are the spins alone, without the orbital moments that spin–orbit coupling brings. The real moments on neptunium, and their order, may be quite different, or they may vanish.", "With spin–orbit coupling a gap in r²SCAN+U is usually too narrow, so it needn't be nearer the real one than the gap without.", "r²SCAN+U can choose the wrong magnetic order, or give one to a crystal that really has none."], "caution": "The crystal's structure or ground state is in some doubt; see the notes after the results.", "structure": {"cell": {"a": 7.167, "c": 12.941}, "sites": [["Na", "2b", 0, 0, 0], ["Mg", "2c", "1/3", "2/3", 0.25], ["Np", "2d", "2/3", "1/3", 0.25], ["Br", "12i", 0.0243, 0.3623, 0.1302]], "relaxed_in": "r²SCAN+U (U = 1 eV on Np)", "starting_structure": "a calculated one from the Alexandria database"}, "values": {"sites": {"Na": {"Vzz_1e21_V_per_m2": -0.029, "asymmetry": 0.0, "isotope": "23Na", "quadrupole_coupling_size_MHz": 0.072, "highest_NQR_line_MHz": 0.036}, "Mg": {"Vzz_1e21_V_per_m2": -0.02, "asymmetry": 0.0, "isotope": "25Mg", "quadrupole_coupling_size_MHz": 0.095, "highest_NQR_line_MHz": 0.028}, "Np": {"Vzz_1e21_V_per_m2": null}, "Br": {"Vzz_1e21_V_per_m2": -11.8, "asymmetry": 0.36, "Vzz_axis": "at 86° to its shortest bond (to Mg)", "isotope": "79Br", "quadrupole_coupling_size_MHz": 88.1, "highest_NQR_line_MHz": 45.0}}}, "ground_state": {"method": "r²SCAN+U", "program": "dft", "energy_above_hull_meV_per_atom": 37, "magnetic_order": "ferromagnetic", "kind_of_order_is_decided_in_this_method": false}, "notes_on_the_results": {"notes": ["In 10²¹ V/m², Vzz comes out as +14.6 (asymmetry 0.00) at Np. That isn't given as a value, since the f shell may be partly filled, and this calculation can't be relied on for which of its orbitals are filled.", "By Löwdin's projections, Br's p orbital along the axis of Vzz holds 1.90 electrons, and the two across it 1.82 each on average. These counts move charge from anions to cations, so they compare only between sites with like neighbours, and to about 0.03 electron. In our tests an imbalance of under 0.2 electron followed the gradient poorly.", "The remaining notes are on the crystal's structure and ground state.", "The magnetic order is undecided, since the lowest states are too close to rank with confidence. The spins lie 7.2 Å or more apart and hardly couple, so they would be paramagnetic at all but the lowest temperatures.", "The electrons with a U may settle in several states, and this is the lowest that a search found in this cell."]}, "run_times": {"this_property": ["r²SCAN+U single point with electric field gradients (18 atoms, 75 k-points, spin-polarised): 14 s on 16 vCPUs (AMD EPYC).", "r²SCAN+U single point (18 atoms, 75 k-points, spin-polarised): 34 s on 16 vCPUs (Intel Xeon).", "Together these used 13 vCPU-minutes."]}}